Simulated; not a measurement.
{"formula": "Tl2Mg(SeO4)2·6H2O", "space_group": "P2_1/c", "property": "effective masses", "method": {"name": "r²SCAN without spin–orbit coupling or phonons, as the bare bands' conductivity masses, averaged over each edge's carriers at 300 K", "program": "The DFT code and BoltzTraP2 26.3.1"}, "notes": ["A carrier's mass is the harmonic mean over directions.", "The distance to the next band is the least at one k-point, among the states within 0.1 eV of the edge.", "Spin–orbit coupling on its heavy atoms can change the masses markedly.", "Coordinates of k are in the reciprocal axes of the conventional cell.", "The remaining notes are on the crystal's structure and ground state.", "The gap in r²SCAN is typically 20 to 30% too narrow, by our tests.", "With spin–orbit coupling a gap in r²SCAN is usually too narrow, so it needn't be nearer the real one than the gap without."], "caution": "Some of these results are doubtful; see the notes after them.", "structure": {"cell": {"a": 6.299, "b": 12.543, "c": 9.35, "beta": 105.1}, "sites": [["Tl", "4e", 0.3473, 0.1558, 0.6361], ["Mg", "2a", 0, 0, 0], ["H", "4e", 0.0037, 0.1864, 0.8584], ["H", "4e", 0.0674, 0.5973, 0.7622], ["H", "4e", 0.0975, 0.1227, 0.2452], ["H", "4e", 0.3192, 0.0849, 0.2125], ["H", "4e", 0.3387, 0.5569, 0.4011], ["H", "4e", 0.3313, 0.6399, 0.5243], ["Se", "4e", 0.2671, 0.6341, 0.0904], ["O", "4e", 0.0266, 0.1111, 0.838], ["O", "4e", 0.0324, 0.677, 0.1181], ["O", "4e", 0.1656, 0.1039, 0.1658], ["O", "4e", 0.2244, 0.5658, 0.9357], ["O", "4e", 0.2911, 0.5666, 0.4919], ["O", "4e", 0.3948, 0.5554, 0.228], ["O", "4e", 0.43, 0.7364, 0.0856]], "relaxed_in": "r²SCAN", "starting_structure": "a measured one from the Crystallography Open Database"}, "values": {"electron_mass_mₑ": 1.2, "electron_masses_by_direction_mₑ": {"at 24° from the normal to the bc plane": 0.88, "at 5° from [10−1]": 1.0, "along b": 2.6}, "electron_density_of_states_mass_mₑ": 1.3, "effective_density_of_conduction_states_at_300_K_per_cm3": 3.5e+19, "conduction_bottom_at": "zone-boundary point k = (0.5, 0, 0)", "distance_to_the_next_conduction_band_eV": 0.0, "hole_mass_mₑ": 4.6, "hole_masses_by_direction_mₑ": {"at 4° from the normal to the ab plane": 3.1, "at 4° from a": 5.4, "along b": 6.6}, "hole_density_of_states_mass_mₑ": 6.1, "effective_density_of_valence_states_at_300_K_per_cm3": 3.7e+20, "valence_top_at": "near k = (0.36, 0, 0)", "distance_to_the_next_valence_band_eV": 0.0}, "ground_state": {"method": "r²SCAN", "program": "dft", "energy_above_hull_meV_per_atom": 0, "magnetic_order": "none"}, "notes_on_the_results": {"notes": ["The remaining notes are on the crystal's structure and ground state.", "The ground state's band edges weren't searched for again with spin–orbit coupling, so its gap with that may be too wide."], "on_the_method": {"known_error": "We have no test on bands as narrow as its holes', whose masses depend strongly on the functional, and whose real carriers often hop as small polarons."}}, "run_times": {"this_property": ["r²SCAN single point with band energies, 7 runs (62 atoms, 12 k-points): from 11 s (bands at 1 k-point) to 1.9 min (bands at 320 k-points) on 16 vCPUs (AMD EPYC), summing to 6.4 min.", "BoltzTraP2, band interpolation and Boltzmann transport (62 atoms, 8 bands, 486 irreducible k-points): 10 s on 4 vCPUs (Intel Xeon).", "Together these used 1.7 vCPU-hours."]}}